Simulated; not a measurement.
{"title": "On CdF₂(111), one Cd atom takes 2 C₂H₅ in exchange for the surface's halide", "sort": "ligand exchange", "process": "A model of a step in thermal atomic layer etching. Materials and reagents are varied systematically, so this pair needn't be a known or workable etch.", "surface": "CdF₂(111). The reacting atom is one of the top Cd atoms, chosen for its low coordination. It starts with 7 F as neighbours, of which no F is terminal.", "notation": "Each energy is that of its equation's right side less the left, so it's negative where energy is released. What isn't in square brackets is a gas.", "series": [{"series": "On fluorides and fluorinated surfaces, a metal atom takes 2 C₂H₅ in exchange for the surface's halide", "what_changes": "the surface", "here": "CdF₂(111)"}, {"series": "On the (111) face of a fluorite difluoride, a metal atom takes 2 C₂H₅ in exchange for the surface's halide", "what_changes": "the compound", "here": "CdF₂"}, {"series": "On CdF₂(111), one Cd atom takes 2 of an anionic ligand in exchange for the surface's halide", "what_changes": "the ligand", "here": "C₂H₅"}, {"series": "On CdF₂(111), one Cd atom takes one C₂H₅ after another", "what_changes": "their number", "here": 2}, {"series": "On fluorides and fluorinated surfaces, a metal atom takes as many C₂H₅ as its valence", "what_changes": "the surface", "here": "CdF₂(111)"}], "method": {"slab": "The slab was cut from the crystal, at r²SCAN+rVV10's lattice, as a stoichiometric and nonpolar one whose ending the learned potential PET-MAD chose. Both its sides were relaxed in r²SCAN+rVV10 before its lowest atoms were held. For this record DFT relaxed all but the 24 held atoms of the slab's 108 (Cd₃₆F₇₂), in a periodic cell of 13.14 by 13.14 Å at 60° (1.50 nm²) that is 27.5 Å high.", "dft": "Plane-wave PAW DFT in our DFT code, with a cutoff of 570 eV (around which the plane waves fade out), the Γ point alone, Gaussian smearing of 0.02 eV and a dipole correction. Each gas is one molecule in a box, at the same cutoff. Structures were converged on r²SCAN+rVV10's own forces, to 0.03 eV/Å unless a doubt says otherwise, by our optimiser, in which a learned potential only chooses the next point. Each energy is then a single point with a search for lower electronic states, magnetic ones included. The values in HSE06-D3(BJ), rev-vdW-DF2, RPBE and ωB97M-V are such single points on r²SCAN+rVV10's structures, and not those methods' own minima or saddles. RPBE has no dispersion term, so can put a state that dispersion binds, as it does a large adsorbed molecule, far too high.", "search": "Each changed surface was searched with the potential PET-MAD-S 1.6, learned from r²SCAN without spin, with D3(BJ) added, in 144 to 480 relaxations from random starts, short hot dynamics, ligands placed anew and hops of anions. Only forms in which every ligand is whole and bonded to the reacting atom, and no other metal atom has moved by over 1.6 Å, were counted. Those counts include a deeper search, from new starts and with more moves of anions, for the surface without its Cd atom and 2 F. The vacancy was also searched without the limit on moves, which gained 0.1 eV at most. More starts were then made from these states' forms and their relatives' (with other ligands, or more or fewer, on this slab or a like one), and most were first relaxed and ranked with a second learned potential. Such a start led DFT to the given form of [the surface with 1 C₂H₅ on its Cd atom and 1 F fewer]. This record's counts and times leave out that ranking, and the starts that weren't kept. Molecules' shapes and spins were searched with the learned potential OrbMol-v2. DFT relaxed the lowest one or few of each, and its own lowest is given. A lower form may exist.", "crystal": "The bulk crystal is CdF₂ in the space group Fm-3m, relaxed in r²SCAN+rVV10, with a 7×7×7 mesh of k-points."}, "known_errors": ["This sort missed our check against the temperatures at which chlorosilanes and TiCl₄ begin to etch fluoride powders, which tests only an order. Over 17 cases, the energy of an atom's whole removal from one flat face in r²SCAN+rVV10 put 28 of 38 like pairs (74%) in the measured order, where the mark was 75% and chance gives 50%. Those cases rest on seven slabs, and no other ligand or sort of surface was tested.", "A search with twice the effort and another seed led DFT to a form of one of the changed surfaces over 0.1 eV lower in 11 of 46 repeated cases (by up to 1.33 eV). Those repeats were made without any deeper search. On halides, slabs with 1.5 to 2.1 times the atoms changed 12 cases' energies by 0.076 eV on average (2.1% of their mean size), and by at most 0.22. VASP, on the same structures and where it found the same total moments, changed 26 cases' energies by 0.035 eV on average (1.3% of their mean size), and by at most 0.18. A finer k-mesh changed 24 cases' energies by 0.007 eV on average (0.2% of their mean size), and by at most 0.08.", "With two or more ligands on the atom, one search alone can miss a far lower form. ", "Molecules and crystals passed our check of the changes between like cases, against measured or tabulated enthalpies, which include the vibrations that these energies lack. r²SCAN+rVV10's mean errors, with their shares of the enthalpies' mean size, were 0.17 eV (5%) for 19 sublimations of halides, 0.10 eV (9%) for 13 gaseous dimers and adducts, 0.31 eV (33%) for 9 gas reactions that each exchange two to four F for Cl (half of it from InF₃ alone) and 0.33 eV (35%) for 4 reactions that form gaseous acetylacetonates. In the first two groups its values mostly lie above the enthalpies. On r²SCAN+rVV10's structures the four shares were 4, 8, 50 and 52% in HSE06-D3(BJ); 11, 10, 39 and 46% in rev-vdW-DF2; 43, 42, 41 and 53% in RPBE; 4, 5, 35 and 24% in ωB97M-V.", "Energies are electronic ones, extrapolated to no smearing, with no zero-point, thermal or entropy terms and no spin–orbit coupling. They hold for this slab and coverage, and the slab's size wasn't varied for this case.", "These are differences between minima. No barrier was calculated, nor any decomposition of the ligands, and each gas is the one written molecule, though some would condense or form larger ones."], "values": [{"quantity": "energy for the atom to leave as its plain halide", "definition": "[the starting surface] → [the surface without its Cd atom and 2 F] + CdF₂", "eV": {"r²SCAN+rVV10": 4.79, "HSE06-D3(BJ)": 4.23, "rev-vdW-DF2": 3.79, "RPBE": 2.42, "ωB97M-V": 4.73}, "agreement": "The 4 methods with dispersion agree on the sign, and span 1.00 eV, or 21% of r²SCAN+rVV10's value. RPBE, without dispersion, has the same sign as r²SCAN+rVV10."}, {"quantity": "energy of the whole removal from this site", "definition": "[the starting surface] + 2 C₂H₆ → [the surface without its Cd atom and 2 F] + Cd(C₂H₅)₂ + 2 HF", "eV": {"r²SCAN+rVV10": 6.5, "HSE06-D3(BJ)": 5.69, "rev-vdW-DF2": 5.34, "RPBE": 4.11, "ωB97M-V": 6.36}, "agreement": "The 4 methods with dispersion agree on the sign, and span 1.16 eV, or 18% of r²SCAN+rVV10's value. RPBE, without dispersion, has the same sign as r²SCAN+rVV10."}, {"quantity": "energy of the whole removal from the bulk crystal", "definition": "[one Cd atom's share of the bulk crystal] + 2 C₂H₆ → Cd(C₂H₅)₂ + 2 HF", "eV": {"r²SCAN+rVV10": 5.02, "HSE06-D3(BJ)": 4.42, "rev-vdW-DF2": 4.09, "RPBE": 3.2, "ωB97M-V": 4.84}, "agreement": "The 4 methods with dispersion agree on the sign, and span 0.93 eV, or 19% of r²SCAN+rVV10's value. RPBE, without dispersion, has the same sign as r²SCAN+rVV10."}, {"quantity": "energy of the whole removal from this site by that reagent", "definition": "[the starting surface] + 2 Zn(C₂H₅)₂ → [the surface without its Cd atom and 2 F] + Cd(C₂H₅)₂ + 2 ZnF(C₂H₅)", "eV": {"r²SCAN+rVV10": 3.86, "HSE06-D3(BJ)": 3.26, "rev-vdW-DF2": 2.81, "RPBE": 1.55, "ωB97M-V": 3.83}, "agreement": "The 4 methods with dispersion agree on the sign, and span 1.05 eV, or 27% of r²SCAN+rVV10's value. RPBE, without dispersion, has the same sign as r²SCAN+rVV10."}], "notes": ["In 144 relaxations, from the site as it was prepared, the potential found no minimum for the Cd atom with 2 C₂H₅ on it, or for a state on the way to it. Most often a ligand broke up or bonded to another atom than a metal's. So the values that need it aren't given.", "In the search for the surface with 1 C₂H₅ on its Cd atom and 1 F fewer, the learned potential met a form 1.22 eV below the given one, in which a ligand broke up or bonded to another atom than a metal's, and which DFT didn't calculate. That form was passed over, so the state may be metastable."], "states": {"about": "All of these are r²SCAN+rVV10's, unless a key names another method. An atom's number is its place in the cell, and a bonded neighbour is any atom within about 1.3 times the sum of the covalent radii. A slab's gap and edges are those of the whole thin slab at its k-points, surface states and underside included, so they aren't the material's own. Where a molecule has no bound empty level, its LUMO is a state of its box. The dipole is the whole cell's, and is positive where its positive end is on top. Numbers differ from state to state. Positions are those of the reacting atom, its ligands and their bonded neighbours, or of the atoms around a vacancy, with the vacuum along +z.", "each": [{"state": "the starting surface", "formula": "Cd₃₆F₇₂", "bonded_neighbours_Å": {"Cd30": "F82 2.32, F85 2.32, F83 2.33, F94 2.33, F49 2.33, F80 2.33, F92 2.33"}, "bonds_that_tie_it_to_the_surface_Å": {"Cd30": [2.32, 2.32, 2.33, 2.33, 2.33, 2.33, 2.33]}, "bader_charges_e": {"Cd30": 1.53}, "gap_eV": {"r²SCAN+rVV10": 3.99, "HSE06-D3(BJ)": 5.39}, "band_edges_from_the_vacuum_eV": {"r²SCAN+rVV10": {"highest_filled": -8.62, "lowest_empty": -4.63}, "HSE06-D3(BJ)": {"highest_filled": -9.58, "lowest_empty": -4.19}}, "dipole_e_Å": 0.01, "positions_Å": "Cd30 3.29 5.69 13.00; F49 1.09 5.69 12.21; F80 3.29 5.69 10.67; F82 4.38 3.79 12.22; F83 4.38 7.59 12.22; F85 2.19 7.59 13.78; F92 2.18 3.79 13.78; F94 5.47 5.69 13.78"}, {"state": "the surface with 1 C₂H₅ on its Cd atom and 1 F fewer", "formula": "Cd₃₆C₂H₅F₇₁", "other_starts_relaxed_by_dft_lie_higher_by_eV": [0.07, 0.63, 0.65, 0.74], "bonded_neighbours_Å": {"Cd30": "C108 2.20, F82 2.29, F80 2.42, F83 2.49, F93 2.50, F91 2.52, F49 2.52"}, "bonds_that_tie_it_to_the_surface_Å": {"Cd30": [2.29, 2.42, 2.49, 2.5, 2.52, 2.52]}, "ligands'_bonds_to_metal_atoms_Å": ["C₂H₅: C108–Cd30 2.20"], "rise_from_its_starting_place_Å": 0.2, "bader_charges_e": {"Cd30": 1.2, "C108": -0.24, "sum over the ligands": -0.33}, "gap_eV": {"r²SCAN+rVV10": 1.3, "HSE06-D3(BJ)": 2.16}, "dipole_e_Å": 0.05}, {"state": "C₂H₆", "formula": "C₂H₆", "bonded_neighbours_Å": {"H1": "C2 1.09"}, "bader_charges_e": {"H1": -0.02, "C2": 0.06}}, {"state": "HF", "formula": "HF", "bonded_neighbours_Å": {"H1": "F2 0.92"}, "bader_charges_e": {"H1": 0.72, "F2": -0.72}}, {"state": "the surface without its Cd atom and 2 F", "formula": "Cd₃₅F₇₀", "other_starts_relaxed_by_dft_lie_higher_by_eV": [0.18, 0.27], "bonded_neighbours_Å": {"F79": "Cd29 2.22, Cd6 2.25, Cd28 2.25", "F82": "Cd30 2.22, Cd7 2.22, Cd29 2.38", "F48": "Cd24 2.19, Cd23 2.25, Cd6 2.33", "F81": "Cd34 2.19, Cd32 2.25, Cd28 2.33", "F90": "Cd32 2.18, Cd23 2.18", "Cd23": "F90 2.18, F48 2.25, F88 2.33, F73 2.34, F49 2.37, F78 2.39", "Cd32": "F90 2.18, F81 2.25, F93 2.33, F83 2.34, F80 2.37, F78 2.39", "Cd7": "F82 2.22, F44 2.24, F71 2.24, F86 2.27, F45 2.28, F91 2.31"}, "gap_eV": {"r²SCAN+rVV10": 3.49, "HSE06-D3(BJ)": 4.94}, "dipole_e_Å": 0.08, "positions_Å": "Cd7 3.45 9.62 12.95; Cd23 0.04 3.79 13.03; Cd32 3.27 1.93 13.03; F48 0.89 5.75 12.31; F79 3.29 5.69 10.60; F81 4.53 3.65 12.31; F82 4.47 7.74 12.34; F90 1.91 3.31 14.03"}, {"state": "Cd(C₂H₅)₂", "formula": "CdC₄H₁₀", "bonded_neighbours_Å": {"Cd1": "C9 2.13, C2 2.13"}, "bader_charges_e": {"Cd1": 0.69, "C2": -0.26, "C9": -0.26}, "homo_lumo_gap_eV": {"r²SCAN+rVV10": 4.67, "HSE06-D3(BJ)": 5.12}, "positions_Å": "Cd1 9.56 8.00 8.99; C2 7.66 8.62 8.25; C3 7.25 7.95 6.94; H4 6.92 8.42 9.03; H5 7.69 9.71 8.13; H6 7.19 6.86 7.04; H7 6.27 8.29 6.60; H8 7.96 8.16 6.14; C9 11.46 7.38 9.73; C10 11.75 7.82 11.16; H11 12.23 7.77 9.05; H12 11.51 6.29 9.65; H13 11.74 8.91 11.27; H14 12.74 7.48 11.50; H15 11.02 7.42 11.87"}, {"state": "CdF₂", "formula": "CdF₂", "bonded_neighbours_Å": {"Cd1": "F3 1.92, F2 1.92"}, "bader_charges_e": {"Cd1": 1.34, "F3": -0.67}}, {"state": "Zn(C₂H₅)₂", "formula": "ZnC₄H₁₀", "bonded_neighbours_Å": {"Zn1": "C2 1.93, C9 1.93"}, "bader_charges_e": {"Zn1": 0.78, "C9": -0.31}}, {"state": "ZnF(C₂H₅)", "formula": "ZnC₂H₅F", "bonded_neighbours_Å": {"Zn1": "F2 1.74, C3 1.90"}, "bader_charges_e": {"Zn1": 0.99, "F2": -0.72, "C3": -0.27}}]}, "run_times": ["r²SCAN+rVV10 relaxation in our DFT code, with the learned potential PET-MAD choosing the steps, 12 runs (105 to 114 atoms): 30 to 486 s each on 16 vCPUs (AMD EPYC, AMD EPYC 9755, Intel Xeon).", "r²SCAN+rVV10 single point in our DFT code, with a search for lower electronic states, 12 runs (105 to 114 atoms): 50 to 353 s each on 16 vCPUs (AMD EPYC, AMD EPYC 9755, Intel Xeon, Intel Xeon Platinum 8488C).", "search for low forms with the learned potential PET-MAD and D3(BJ), 6 runs (105 to 114 atoms): 1,478 to 3,679 s each on 16 vCPUs (AMD EPYC, Intel Xeon).", "search for low forms with the learned potential PET-MAD and D3(BJ) (108 atoms): 2,340 s on 32 vCPUs (AMD EPYC).", "rev-vdW-DF2 single point in our DFT code, with a search for lower electronic states, 4 runs (105 to 114 atoms): 38 to 167 s each on 16 vCPUs (AMD EPYC, AMD EPYC 9755).", "RPBE single point in our DFT code, with a search for lower electronic states, 4 runs (105 to 114 atoms): 29 to 108 s each on 16 vCPUs (AMD EPYC, AMD EPYC 9755).", "HSE06-D3(BJ) single point in our DFT code, with a search for lower electronic states, 3 runs (105 to 108 atoms): 15 to 16 s each on one H200.", "ωB97M-V single point in our DFT code, with a search for lower electronic states, 3 runs (105 to 108 atoms): 32 to 40 s each on one H200.", "HSE06-D3(BJ) single point in our DFT code, with a search for lower electronic states (114 atoms): 18 s on one H100.", "ωB97M-V single point in our DFT code, with a search for lower electronic states (114 atoms): 45 s on one H100.", "search for a molecule's low forms with the learned potential OrbMol-v2, 6 runs (2 to 15 atoms): 11 to 43 s each on 8 vCPUs (AMD EPYC, Intel Xeon).", "r²SCAN+rVV10 relaxation of a molecule in our DFT code, with the learned potential OrbMol-v2 choosing the steps, 6 runs (2 to 15 atoms): 12 to 25 s each on 16 vCPUs (AMD EPYC).", "r²SCAN+rVV10 single point of a molecule in our DFT code, with a search for lower electronic states, 6 runs (2 to 15 atoms): 32 to 83 s each on 8 vCPUs (AMD EPYC).", "rev-vdW-DF2 single point of a molecule in our DFT code, with a search for lower electronic states, 6 runs (2 to 15 atoms): 18 to 44 s each on 8 vCPUs (AMD EPYC).", "RPBE single point of a molecule in our DFT code, with a search for lower electronic states, 6 runs (2 to 15 atoms): 9 to 26 s each on 8 vCPUs (AMD EPYC).", "HSE06-D3(BJ) single point of a molecule in our DFT code, with a search for lower electronic states, 3 runs (2 to 8 atoms): 19 to 26 s each on 8 vCPUs (AMD EPYC).", "ωB97M-V single point of a molecule in our DFT code, with a search for lower electronic states, 3 runs (2 to 8 atoms): 61 to 66 s each on 8 vCPUs (AMD EPYC).", "HSE06-D3(BJ) single point of a molecule in our DFT code, with a search for lower electronic states (15 atoms): 12 s on one H100.", "ωB97M-V single point of a molecule in our DFT code, with a search for lower electronic states (15 atoms): 20 s on one H100.", "HSE06-D3(BJ) single point of a molecule in our DFT code, with a search for lower electronic states, 2 runs (9 to 15 atoms): 10 to 13 s each on one H200.", "ωB97M-V single point of a molecule in our DFT code, with a search for lower electronic states, 2 runs (9 to 15 atoms): 15 to 20 s each on one H200.", "r²SCAN+rVV10 single point of the bulk crystal in our DFT code, with a search for lower electronic states (3 atoms): 3 s on 16 vCPUs (AMD EPYC).", "rev-vdW-DF2 single point of the bulk crystal in our DFT code, with a search for lower electronic states (3 atoms): 5 s on 16 vCPUs (AMD EPYC).", "RPBE single point of the bulk crystal in our DFT code, with a search for lower electronic states (3 atoms): 4 s on 16 vCPUs (AMD EPYC).", "HSE06-D3(BJ) single point of the bulk crystal in our DFT code, with a search for lower electronic states (3 atoms): 40 s on 16 vCPUs (AMD EPYC).", "ωB97M-V single point of the bulk crystal in our DFT code, with a search for lower electronic states (3 atoms): 17 s on one H200."]}